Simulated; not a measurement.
{"formula": "Mg3Al2Si3O12", "space_group": "Ia-3d", "property": "point defect", "of": {"defect": "Li on Mg's site"}, "method": {"name": "HSE06 supercell at one k-point, with the atoms held where r²SCAN left them after a search in PBEsol, and corrected for its size", "program": "VASP 6.6.1, with our DFT code for the band gap and the permittivities, and pydefect 0.10.1 for the correction", "known_error": "Only two deep acceptors' levels were checked, which were 0.06 and 0.13 eV deeper than measured; it binds localised holes less deeply than our study in r²SCAN, by up to 2 eV in the widest gaps."}, "notes": ["Charges from +1 to −1 were calculated, in a supercell of 80 atoms whose images lie 9.9 Å apart. There, at one mean-value k-point, away from Γ, VASP relaxed eight defect structures with PBEsol, and then, with r²SCAN, the best at each charge that the defect held. A relaxation stops, often at its first step in the second functional, once it is predicted to gain under 4 meV more in the first or 8 meV in the second, and that gain is counted. One that runs out of steps may have up to 50 meV left. The size correction (after Kumagai and Oba) uses a static permittivity of 13.1.", "Only the nearest neighbours are listed, so longer bonds may be left out.", "The remaining notes are on the crystal's structure and ground state.", "The gap in r²SCAN is typically 20 to 30% too narrow, by our tests."], "caution": "Some of these results are doubtful; see the notes after them.", "structure": {"cell": {"a": 11.449}, "sites": [["Mg", "24c", 0.125, 0, 0.25], ["Al", "16a", 0, 0, 0], ["Si", "24d", 0.375, 0, 0.25], ["O", "96h", 0.033, 0.5506, 0.3467]], "relaxed_in": "r²SCAN", "starting_structure": "a measured one from the Crystallography Open Database"}, "values": {"host_band_gap_eV": 7.05, "stable_charges": [0, -1], "further_charges_may_be_stable": true, "transition_levels": [{"charges": "0/-1", "above_valence_band_eV": 0.85, "below_conduction_band_eV": 6.21}]}, "ground_state": {"method": "r²SCAN", "program": "our DFT code", "energy_above_hull_meV_per_atom": 17, "magnetic_order": "none"}, "notes_on_the_results": {"notes": ["VASP then ran HSE06 on two of the defect's structures and on the perfect cell, with the atoms held. Those are the states that were stable in r²SCAN or might become so, and the hybrid hasn't tested any other charge. The valence-band top is the perfect cell's highest level, moved by r²SCAN's step from its k-point to the true top, and the gap of 7.1 eV is HSE06's by our DFT code.", "As the Fermi level rises through the gap, the defect's charge goes from 0 to −1. (0/−1) lies 0.85 eV above the valence-band top and 6.21 eV below the conduction-band bottom. No positive state was found to be stable in the gap (but no starting structure put a second hole into the first one's distortion).", "Counting from the valence-band top, the study from r²SCAN's energies, in the same gap, has (0/−1) at 1.65 eV. That study's energy at a charge of 0 isn't plain r²SCAN's, whose self-interaction tends to spread a carrier. The trapped hole's energy is taken from its orbital, as calculated in the same structure without that carrier.", "At a charge of −1, it has 8 O at 2.25 to 2.43 Å, where Mg had 8 O at 2.20 to 2.34 Å. At a charge of 0, with one unpaired electron and 84% of the atoms' spin on two O, it has 7 O at 2.09 to 2.50 Å, where Mg had 8 O at 2.20 to 2.34 Å (of which 1 O is now 2.64 Å away).", "With self-interaction taken out, the study in r²SCAN traps a hole 1.65 eV from the valence-band top, at a charge of 0. Methods can differ by half an eV or more on such a carrier, even on one structure.", "HSE06 often makes so wide a gap too narrow, by a few tenths of an eV or, in the widest, by over 2 eV, so levels may lie further from one edge or both than is given, and one just inside the true gap may be missed."]}, "run_times": {"this_property": ["Our DFT code, r²SCAN single point (80 atoms, 3×3×3 k-mesh): 8 s on 16 vCPUs (AMD EPYC).", "Our DFT code, HSE06 single point (80 atoms, 2×2×2 k-mesh): 2.9 min on 16 vCPUs (AMD EPYC).", "Our DFT code, r²SCAN single point with band energies (80 atoms, 3×3×3 k-mesh, bands at 4 k-points): 12 s on 16 vCPUs (AMD EPYC).", "Our DFT code, r²SCAN DFPT Γ-point phonons, permittivity and Born charges with their ground state (80 atoms, 3×3×3 k-mesh, further k-points of its own for the field's response): 2.5 min on 16 vCPUs (AMD EPYC).", "pydefect, finite-size charge corrections, 16 runs: 2 to 3 s each on 4 vCPUs (AMD EPYC), summing to 42 s.", "Its runs, timed or not, include those on the perfect crystal, and the semilocal search for the defect's structures."]}}